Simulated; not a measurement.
{"formula": "YAgIn2", "space_group": "P4/mmm", "property": "electric field gradients and quadrupole couplings", "method": {"name": "r²SCAN", "program": "dft", "known_error": "In our tests on 74 crystals, 83 quadrupole couplings of various elements lay typically 10% from the measured ones, and within 25% four times in five, though small ones can be far off."}, "notes": ["The gradients are for atoms at rest. Vzz is the tensor's principal value of largest size. A coupling is the size of eQVzz/h, for the isotope's tabulated quadrupole moment Q (Stone, IAEA, INDC(NDS)-0833, 2021).", "Spin–orbit coupling is left out, which can move the gradients at and beside In. In our tests it moved some heavy elements' by next to nothing, and Bi's in Bi₂Se₃ by over half."], "caution": "Some of these results are doubtful; see the notes after them.", "values": {"sites": {"Y": {"Vzz_1e21_V_per_m2": 0.47, "asymmetry": 0.0}, "Ag": {"Vzz_1e21_V_per_m2": 0.53, "asymmetry": 0.0}, "In": {"Vzz_1e21_V_per_m2": 12.3, "asymmetry": 0.02, "Vzz_axis": "at right angles to c", "isotope": "115In", "quadrupole_coupling_size_MHz": 229, "highest_NQR_line_MHz": 38.2}}}, "structure": {"cell": {"a": 4.525, "c": 4.518}, "sites": [["Y", "1a", 0, 0, 0], ["Ag", "1c", 0.5, 0.5, 0], ["In", "2e", 0, 0.5, 0.5]], "relaxed_in": "r²SCAN", "starting_structure": "a calculated one from the Alexandria database"}, "ground_state": {"method": "r²SCAN", "program": "dft", "energy_above_hull_meV_per_atom": 50, "magnetic_order": "none"}, "notes_on_the_results": {"notes": ["Among the atoms of In, Vzz lies along 2 different directions.", "By Löwdin's projections, In's p orbital along the axis of Vzz holds 0.62 electrons, and the two across it 0.82 each on average. These counts move charge from anions to cations, so they compare only between sites with like neighbours, and to about 0.03 electron. In our tests an imbalance of under 0.2 electron followed the gradient poorly.", "At Y and Ag, a coarser mesh of k-points may change the gradient by up to a quarter, or by 0.04 × 10²¹ V/m² where it is small.", "The remaining notes are on the crystal's structure and ground state.", "Another structure of this formula, one from Alexandria in space group I4/mmm, lies 47 meV per atom below the crystal."]}, "run_times": {"this_property": ["r²SCAN single point with electric field gradients (4 atoms, 10,816 k-points): 9 s on 16 vCPUs (AMD EPYC).", "r²SCAN single point with electric field gradients (4 atoms, 4,312 k-points): 19 s on 4 vCPUs (AMD EPYC).", "r²SCAN single point (4 atoms, 2,304 k-points): 16 s on 4 vCPUs (AMD EPYC).", "Together these used 4.7 vCPU-minutes."]}}